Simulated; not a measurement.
{"formula": "La2Pt4AgAl3", "space_group": "P-4m2", "property": "orbital make-up of the electronic states", "method": {"name": "r²SCAN, with Löwdin's projections of the states", "program": "our DFT code", "known_error": "In our tests on 61 crystals, our DFT code and VASP agreed within 0.05 eV on a centre and 1 point on a share nine times in ten, but another choice of orbitals often changes a share by 10 to 60% of itself, and typically moves a centre by 0.1 eV, or by 0.3 for an early metal's d and 0.7 for a metal's p."}, "notes": ["Our DFT code projects the states on free atoms' orbitals, made orthogonal by Löwdin's method, and our own script averages over energy, so counts and shares are approximate.", "A shell's centre is the mean energy of the middle 80% of its filled states, over all its element's atoms, and its marks are the means around their 10% and 90% points. Its count includes its share of the bonds, so a formally empty shell has one too.", "Energies are from the Fermi level, and states are counted down to −12 eV, or −17 for La 5d and Al 3p. A shell may have gaps between its marks, so its centre is a mean and needn't be a level. Weight in a distant band can pull a mark far out, and the centre too.", "Densities of states are of both spins, and are converged to about 5%, except beside narrow peaks and in dips. Those at the Fermi level are averaged over about 0.1 eV, so beside a steep edge they take in its tail.", "The rest of the states lies in shells that aren't named, such as most elements' outer s, or in no orbital, as between the atoms. Most metals' empty p shells aren't projected on, so their neighbours' counts and shares take in part of that weight.", "The d shell of La is wide enough to take in part of the neighbours' states, so its weight in the filled states and at the Fermi level can be too high.", "The f shell of La is empty in the free atom, so its count is mixed in from other states, and its weight in the filled states and at the Fermi level depends much on the projection.", "These states are calculated without spin–orbit coupling, which would split Pt 5d."], "structure": {"cell": {"a": 4.229, "c": 11.072}, "sites": [["La", "2g", 0, 0.5, 0.2522], ["Pt", "1a", 0, 0, 0], ["Pt", "1b", 0.5, 0.5, 0], ["Pt", "2g", 0, 0.5, 0.654], ["Ag", "1c", 0.5, 0.5, 0.5], ["Al", "1d", 0, 0, 0.5], ["Al", "2g", 0, 0.5, 0.8793]], "relaxed_in": "r²SCAN", "starting_structure": "a calculated one from the Alexandria database"}, "values": {"filled_shells": {"La 5d": {"electrons_per_atom": 2.1, "centre_eV": -2.9, "lower_mark_eV": -6.3, "upper_mark_eV": -0.3}, "La 4f": {"electrons_per_atom": 0.2, "centre_eV": -2.28, "lower_mark_eV": -4.9, "upper_mark_eV": -0.2}, "Pt 5d": {"electrons_per_atom": 9.0, "centre_eV": -3.75, "lower_mark_eV": -5.5, "upper_mark_eV": -2.4}, "Ag 4d": {"electrons_per_atom": 9.8, "centre_eV": -5.19, "lower_mark_eV": -6.0, "upper_mark_eV": -2.9}, "Al 3p": {"electrons_per_atom": 2.1, "centre_eV": -3.35, "lower_mark_eV": -6.2, "upper_mark_eV": -0.5}}, "states_at_the_fermi_level_per_eV_per_atom": 0.54, "mean_states_per_eV_per_atom_in_ranges_from_the_fermi_level": {"−1.5 to 0 eV": 0.38, "−0.3 to 0 eV": 0.47, "0 to 0.3 eV": 0.57, "0 to 1.5 eV": 0.59}, "shares_at_the_fermi_level_percent": {"Pt 5d": 28, "Al 3p": 27, "La 5d": 24, "La 4f": 3, "Ag 4d": 1, "the rest": 17}, "states_at_the_fermi_level_per_eV_per_atom_of_its_element": {"La 5d": 0.64, "La 4f": 0.088, "Pt 5d": 0.38, "Ag 4d": 0.052, "Al 3p": 0.48}}, "ground_state": {"method": "r²SCAN", "program": "our DFT code", "energy_above_hull_meV_per_atom": 60, "magnetic_order": "none"}, "notes_on_the_results": {"notes": ["Within 1.5 eV of the Fermi level the density of states, per eV and atom and averaged over about 0.1 eV, is highest (0.80) at +0.50 eV. Within 1.5 eV of the Fermi level it is lowest (0.22) at −1.20 eV."]}, "run_times": {"this_property": ["Our DFT code, r²SCAN single point with density of states (10 atoms, 324 k-points, 1,536-point k-mesh for the density of states): 31 s on 16 vCPUs (AMD EPYC)."]}}